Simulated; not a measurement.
{"formula": "NbS4", "space_group": "C2/c", "property": "point defect", "of": {"defect": "As on S's site", "site": ["S", "8f", 0.2474, 0.4407, 0.5558]}, "method": {"name": "r²SCAN+rVV10 supercell at one k-point, searched from several starting structures in PBEsol, corrected for its size, and set against HSE06's band edges", "program": "VASP 6.6.1, with our DFT code for the band edges and the permittivity, and pydefect 0.10.1 for the correction", "known_error": "Twenty-four acceptors' levels were 0.26 eV from measured ones on average, and mostly too deep; formation energies were 0.5 eV off for Schottky and Frenkel pairs, nearly all in halides, and a like calculation of neutral oxygen vacancies was 0.8 eV off."}, "notes": ["Only the nearest neighbours are listed, so longer bonds may be left out."], "caution": "Some of these results are doubtful; see the notes after them.", "values": {"host_band_gap_eV": 1.61, "stable_charges": [0, -1], "transition_levels": [{"charges": "0/-1", "above_valence_band_eV": 0.73, "below_conduction_band_eV": 0.87}], "formation_energy_with_fermi_level_at_valence_band_top_eV": {"0": 1.37, "-1": 2.1}, "formation_energy_with_fermi_level_in_mid_gap_eV": 1.3, "growth_for_these_energies": {"favours_the_defect": "most", "chemical_potentials_from_elements_at_0_K_eV": {"As": -0.43, "S": 0.0}, "in_equilibrium_with": ["the phases into which the crystal would decompose, in its place", "elemental S", "solid As₂S₃ from the Materials Project"]}, "unpaired_electrons": {"0": 1, "-1": 0}, "capture_of_a_carrier": {"charge_before": 0, "captures": "electron", "zero_phonon_line_eV": 0.87, "relaxation_energy_eV": 0.12, "mean_phonon_energy_meV": 28, "huang_rhys_factor": 4.3, "classical_barrier_to_nonradiative_capture_eV": 1.17, "emission_peak_if_radiative_eV": 0.75, "emission_width_at_300_K_eV": 0.19}}, "structure": {"cell": {"a": 13.261, "b": 10.491, "c": 7.012, "beta": 112.78}, "sites": [["Nb", "8f", 0.133, 0.2516, 0.3828], ["S", "8f", 0.0114, 0.1539, 0.019], ["S", "8f", 0.03, 0.3488, 0.0361], ["S", "8f", 0.2265, 0.3099, 0.7564], ["S", "8f", 0.2474, 0.4407, 0.5558]], "relaxed_in": "r²SCAN+rVV10", "starting_structure": "a guess, made by putting other elements into another crystal's structure, and relaxing or resizing it with learned potentials"}, "ground_state": {"method": "r²SCAN+rVV10", "program": "our DFT code", "energy_above_hull_meV_per_atom": 16, "magnetic_order": "none"}, "notes_on_the_results": {"notes": ["Charges from +1 to −1 were calculated, in a supercell of 60 atoms whose images lie 10.5 Å apart. There, at one mean-value k-point, away from Γ, VASP relaxed ten defect structures with PBEsol, and then, with r²SCAN+rVV10, the best at each charge that the defect held. A relaxation stops, often at its first step in the second functional, once it is predicted to gain under 4 meV more in the first or 8 meV in the second, and that gain is counted. One that runs out of steps may have up to 50 meV left. The size correction (after Kumagai and Oba) uses a static permittivity of 5.1 to 11.8 by axis. Of three sites it is on the one that is lowest at a charge of −1, by 0.12 and 0.16 eV in PBEsol. Its other charges were started only there, and on another site its levels may differ. Of the four sites that S has, only three were calculated.", "Aligned by the mean electrostatic potential, HSE06's valence-band top lies 0.29 eV below r²SCAN+rVV10's, and its conduction-band bottom 0.22 eV above r²SCAN+rVV10's, whose gap is 1.10 eV with the supercell's settings. Unless it is said below, a deep level stays put while those edges move, so its depth changes by that edge's shift.", "No positive state was found to be stable in the gap (though the crossing (+1/0) lies only 0.02 eV inside the valence band).", "At a charge of −1, it has 1 S at 2.25 Å and 2 Nb at 2.62 Å, where S had 1 S at 2.06 Å and 2 Nb at 2.50 Å. At a charge of 0, with one unpaired electron and 68% of the atoms' spin on two Nb, it has 1 S at 2.25 Å and 2 Nb at 2.63 Å, where S had 1 S at 2.06 Å and 2 Nb at 2.50 Å.", "These energies put the crystal 16 meV per atom above its competing phases of other formulas, which is within the functional's error, so it is taken as level with them, which narrows the chemical potentials' range or fixes them.", "At a charge of 0 the defect can capture an electron from the conduction-band bottom, which frees 0.87 eV. The atoms then move, by 1.4 amu^½ Å in mass-weighted distance, and give 0.12 eV to phonons, so the emission peaks at 0.75 eV. By the forces that set off that motion, the phonons' mean energy is 28 meV, and so the Huang–Rhys factor is 4.3. That makes the band 0.14 eV wide at half its height in the cold, and 0.19 eV at 300 K. The two states' parabolas cross 1.2 eV up, which is the classical barrier to capture without light. Any error in HSE06's gap passes into these energies. Stiff modes rule the phonons' mean energy, so the Huang–Rhys factor is a lower bound. The electron is taken from its band's edge, though by this method it first traps itself in this crystal, by at least 0.22 eV, which would lower the zero-phonon line by as much. In our tests in GaN, this method's emission peaks were 0.15 to 0.9 eV too low.", "These numbers aren't settled, and are only for information. With the Fermi level at the valence-band top, the formation energy came out at 1.39 eV at a charge of +1.", "The remaining notes are on the crystal's structure and ground state.", "Learned potentials relaxed some other structures of this formula and put them higher, and DFT didn't calculate them, so one may still be lower.", "At its size, the gap in r²SCAN+rVV10 is typically 20 to 40% too narrow, by our tests, and can be under half the real one."]}, "run_times": {"this_property": ["Our DFT code, r²SCAN single point (20 atoms, 24 k-points): 9 s on 4 vCPUs (AMD EPYC).", "Our DFT code, r²SCAN single point (20 atoms, 96 k-points): 10 s on 16 vCPUs (AMD EPYC).", "Our DFT code, r²SCAN single point with band energies, 2 runs (20 atoms, 24 k-points): 12 s (bands at 68 k-points) and 13 s (bands at 54 k-points) on 16 vCPUs (AMD EPYC).", "Our DFT code, r²SCAN single point with band energies, 2 runs (20 atoms): 16 s (24 k-points, bands at 15 k-points) and 16 s (45 k-points, bands at 4 k-points) on 4 vCPUs (AMD EPYC).", "Our DFT code, HSE06 single point with band energies (20 atoms, 36 k-points, bands at 5 k-points): 2.7 min on 32 vCPUs (AMD EPYC).", "Our DFT code, r²SCAN DFPT Γ-point phonons, permittivity and Born charges with their ground state (20 atoms, 60 k-points, further k-points of its own for the field's response): 2.2 min on 16 vCPUs (AMD EPYC).", "pydefect, finite-size charge corrections, 12 runs: 2 to 4 s each on 4 vCPUs, summing to 34 s.", "Its runs, timed or not, include those on the perfect crystal, and any on an element, but not those behind its hull of competing phases."]}}